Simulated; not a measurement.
{"formula": "YOF", "space_group": "R-3m", "property": "a dopant's or impurity's charge states, levels and formation energy", "of": {"defect": "interstitial Li"}, "series": ["Guests between the atoms in YOF (R-3m)", "Li between the atoms in different crystals"], "results": {"r²SCAN": {"method": {"name": "r²SCAN supercell at one k-point, searched from several starting structures in PBEsol, corrected for its size, and set against HSE06's band edges, with the energies of the states that are stable or nearly so from a larger supercell of 132 atoms", "program": "VASP 6.6.1 for the supercells and the alignment of the band edges, and our DFT code for the host's permittivities, gap in HSE06 and competing phases, with our own scripts for the search, the relaxations and the size correction", "known_error": "As it's run here, against 10 measured levels of interstitials (all in Si or Ge), this method was 0.08 eV off on average, or 7% of the gap (18% at worst), where guessing mid-gap is 27% off. Any that it didn't find in the gap (2) count as at its edge. That passed our mark. The tests of the method as it's run here weren't blind: the calculation, and our rules for which values count, were refined after results on those cases had been seen, though nothing was fitted to them. Formation energies were checked only for 8 interstitial 3d metals in Si, and were 0.43 eV (16%) from measured ones on average, and mostly too low.", "formation_energies": "They are VASP's, all shifted by under 0.01 eV, which is our DFT code's difference from it on single points at a charge of +1, each with its own elements. That is because VASP's PAW files here are lighter."}, "values": {"host_band_gap_in_HSE06_eV": 6.64, "stable_charges": [1], "further_charges_may_be_stable": true, "transition_levels": [], "formation_energy_with_fermi_level_at_valence_band_top_eV": {"+1": -3.65}, "formation_energy_with_fermi_level_in_mid_gap_eV": -0.33, "growth_for_these_energies": {"favours_the_defect": "most", "chemical_potentials_from_elements_at_0_K_eV": {"Li": -0.17}, "in_equilibrium_with": ["elemental Y", "solid LiF from the Materials Project", "solid Y₂O₃ from the Materials Project"]}}, "bader_charges": {"method": "Bader's partition of r²SCAN's density in our DFT code, on VASP's structures and spins, in units of e. They are usually much smaller than formal charges.", "by_the_cell's_charge": {"+1": {"guest": 0.91, "nearest_neighbours": [{"element": "O", "count": 2, "mean_charge": -1.46, "in_the_perfect_crystal": -1.44}, {"element": "F", "count": 6, "mean_charge": -0.86, "in_the_perfect_crystal": -0.85}]}, "−1": {"guest": 0.9, "nearest_neighbours": [{"element": "O", "count": 2, "mean_charge": -1.48, "in_the_perfect_crystal": -1.44}, {"element": "F", "count": 5, "mean_charge": -0.87, "in_the_perfect_crystal": -0.85}]}}}, "second_code": {"method": "Our DFT code repeated the stable states in r²SCAN as single points on VASP's structures and spins, with its own PAW files and its own energies of the elements. It then searched each for a lower electronic state, with the spin free and the atoms held. The structures, the band edges, any change in a larger supercell and any hydrogen-like estimate are taken from the first calculation, so those aren't checked.", "formation_energy_from_the_elements_in_mid_gap": {"VASP_eV": -0.5, "dft_eV": -0.5, "difference_as_percent": 0.2}, "search_by_charge": {"+1": "It found no state more than 0.05 eV lower.", "−1": "It found no state more than 0.05 eV lower."}}}, "HSE06": {"method": {"name": "HSE06 supercell at one k-point, with the atoms relaxed from where r²SCAN left them after a search in PBEsol, and corrected for its size, with r²SCAN's changes of energy in a larger supercell of 132 atoms", "program": "Our DFT code, after the semilocal runs in VASP 6.6.1, with our own scripts for the search, the relaxations and the size correction", "known_error": "As it's run here, against 9 measured levels of interstitials (all in Si or Ge), this method was 0.13 eV off on average, or 12% of the gap (28% at worst), where guessing mid-gap is 26% off. Any that it didn't find in the gap (2) count as at its edge. That missed our pass mark, since it lacked over a fifth of the levels. It gave no value for 1 more. The tests of the method as it's run here weren't blind: the calculation, and our rules for which values count, were refined after results on those cases had been seen, though nothing was fitted to them."}, "values": {"host_band_gap_eV": 6.64, "stable_charges": [1], "further_charges_may_be_stable": true, "transition_levels": []}}, "DD-RSH-CAM": {"method": {"name": "DD-RSH-CAM supercell at one k-point, with the atoms relaxed from where r²SCAN left them after a search in PBEsol, and corrected for its size, with r²SCAN's changes of energy in a larger supercell of 132 atoms", "program": "Our DFT code, after the semilocal runs in VASP 6.6.1, with our own scripts for the search, the relaxations and the size correction", "known_error": "As it's run here, against 9 measured levels of interstitials (all in Si or Ge), this method was 0.23 eV off on average, or 20% of the gap (54% at worst), and mostly too high, where guessing mid-gap is 26% off. Any that it didn't find in the gap (2) count as at its edge. That missed our pass mark, since it lacked over a fifth of the levels. It gave no value for 1 more. The tests of the method as it's run here weren't blind: the calculation, and our rules for which values count, were refined after results on those cases had been seen, though nothing was fitted to them."}, "values": {"host_band_gap_eV": 8.52, "stable_charges": [1], "further_charges_may_be_stable": true, "transition_levels": []}}}, "agreement": "The functionals r²SCAN, HSE06 and DD-RSH-CAM agree that this defect can turn positive (a donor level), and that it is stable at a charge of +1. A level counts here however deep it is, and needn't dope the crystal. Further charges may be stable in each. These results aren't independent: the hybrids start from r²SCAN's structures and spins, or from each other's, and try no other charge, and r²SCAN takes HSE06's band edges.", "formation_energy_from_the_elements_in_mid_gap": {"about": "The guest comes from its element at 0 K, and any atom that it replaces returns to its own, so no compound limits their chemical potentials. The Fermi level is in the middle of HSE06's gap, and each method has its own lowest charge there. The elements have r²SCAN's structures and magnetic orders in each method, but for weak moments and moves worth under 0.05 eV, and any change that r²SCAN found in a larger supercell is added in each. Unless it's noted otherwise, the r²SCAN and rev-vdW-DF2 values are VASP's, shifted by our DFT code's difference from it on single points in r²SCAN. The HSE06 value comes from the same code and supercells as its levels, with no dispersion forces. The rev-vdW-DF2 value comes from single points in VASP on r²SCAN's structures and spins, at each charge within 0.5 eV of the lowest in r²SCAN. HSE06's and rev-vdW-DF2's formation energies haven't been checked against measurements.", "r²SCAN": {"program": "VASP, shifted towards our DFT code", "charge": 1, "energy_eV": -0.5}, "HSE06": {"program": "our DFT code", "charge": 1, "energy_eV": -0.45, "by_charge_with_fermi_level_at_valence_band_top_eV": {"+1": -3.77}}, "rev-vdW-DF2": {"program": "VASP, shifted towards our DFT code", "charge": 1, "energy_eV": -0.44}, "agreement": {"on_the_sign": "they agree", "spread_eV": 0.06, "spread_as_percent_of_the_mean_size": 13}}, "explaining_quantities": {"about": "These are for the first supercell, and the charges that came out stable, except those whose energy is only an estimate. Each functional relaxes from the last one's structure, and stops once it's predicted to gain under 8 meV more (16 in r²SCAN, after its first step), so distances may be a few hundredths of an Å off its own minimum, or still the last one's. One k-point can split bonds that should be equal, by as much as 6% for a soft centre in a narrow gap, and so a splitting of that size doesn't show a real distortion. A guest's move off its site may be false too. Orbitals are Kohn–Sham ones at the supercell's one k-point, which misses the band edges, and count from that functional's own valence-band top with no correction for the cell's charge, so they aren't transition levels. The nearest atoms needn't all be bonded.", "host_band_edges_on_r²SCAN's_structure_with_the_mean_potentials_aligned": {"r²SCAN": {"valence_band_top_eV": 0.0, "conduction_band_bottom_eV": 5.5}, "HSE06": {"valence_band_top_eV": -0.74, "conduction_band_bottom_eV": 5.89}}, "host_static_permittivity_in_r²SCAN_principal_values": [11.8, 12.6, 12.6], "r²SCAN": {"moments_and_shares": "within VASP's atomic spheres", "by_charge": {"+1": {"no_atom_moved_in_this_functional": true, "nearest_atoms_Å": {"O": [2.17, 2.24], "F": [2.19, 2.2, 2.2, 2.24, 2.26, 2.27]}, "largest_move_of_a_host_atom_Å": 0.1, "the_cell's_moment_μB": 0, "highest_filled_orbital": {"eV": -0.07, "percent_on_the_guest": 0}, "lowest_empty_orbital": {"eV": 5.48, "percent_on_the_guest": 0}}, "-1": {"is_settled": false, "nearest_atoms_Å": {"F": [2.0, 2.11, 2.15, 2.31, 2.33, 2.48], "O": [2.11, 2.3]}, "largest_move_of_a_host_atom_Å": 0.25, "the_cell's_moment_μB": 0, "highest_filled_orbital": {"eV": 4.53, "percent_on_the_guest": 0}, "lowest_empty_orbital": {"eV": 5.59, "percent_on_the_guest": 0}}}}, "HSE06": {"moments_and_shares": "Hirshfeld's and Voronoi's, in our DFT code", "by_charge": {"+1": {"no_atom_moved_in_this_functional": true, "nearest_atoms_Å": {"O": [2.18, 2.24], "F": [2.19, 2.2, 2.2, 2.25, 2.26, 2.27]}, "largest_move_of_a_host_atom_Å": 0.1, "the_cell's_moment_μB": 0, "highest_filled_orbital": {"eV": -0.08, "percent_on_the_guest": 0}, "lowest_empty_orbital": {"eV": 6.6, "percent_on_the_guest": 0}}, "-1": {"is_settled": false, "nearest_atoms_Å": {"F": [2.0, 2.11, 2.14, 2.31, 2.34, 2.48], "O": [2.11, 2.31]}, "largest_move_of_a_host_atom_Å": 0.25, "the_cell's_moment_μB": 0, "highest_filled_orbital": {"eV": 5.05, "percent_on_the_guest": 0}, "lowest_empty_orbital": {"eV": 6.71, "percent_on_the_guest": 0}}}}, "DD-RSH-CAM": {"moments_and_shares": "Hirshfeld's and Voronoi's, in our DFT code", "by_charge": {"+1": {"nearest_atoms_Å": {"O": [2.17, 2.23], "F": [2.19, 2.19, 2.2, 2.24, 2.26, 2.26]}, "largest_move_of_a_host_atom_Å": 0.1, "the_cell's_moment_μB": 0, "highest_filled_orbital": {"eV": -0.07, "percent_on_the_guest": 0}, "lowest_empty_orbital": {"eV": 8.5, "percent_on_the_guest": 0}}, "-1": {"is_settled": false, "nearest_atoms_Å": {"F": [1.99, 2.11, 2.13, 2.31, 2.34, 2.48], "O": [2.1, 2.31]}, "largest_move_of_a_host_atom_Å": 0.26, "the_cell's_moment_μB": 0, "highest_filled_orbital": {"eV": 5.81, "percent_on_the_guest": 0}, "lowest_empty_orbital": {"eV": 8.62, "percent_on_the_guest": 0}}}}}, "structure": {"host": {"relaxed_in": "r²SCAN", "relaxed_by": "our DFT code", "cell": {"a": 3.796, "c": 18.899}, "sites": [["Y", "6c", 0, 0, 0.2415], ["O", "6c", 0, 0, 0.1213], ["F", "6c", 0, 0, 0.3695]], "starting_structure": "a measured one from the Crystallography Open Database"}, "defect_in_r²SCAN": {"supercell_vectors_Å": [[7.592, -6.575, 0.0], [-7.592, -2.192, 6.3], [-1.898, -7.671, -6.3]], "the_16_nearest_atoms_from_the_guest_by_charge_Å": {"+1": [["O", -0.01, 0.04, 2.17], ["F", 1.83, -1.02, 0.63], ["F", -0.01, -2.09, -0.69], ["F", -1.85, -1.02, 0.63], ["O", -0.01, 0.04, -2.24], ["F", 1.83, 1.11, -0.68], ["F", -0.01, 2.17, 0.63], ["F", -1.85, 1.1, -0.69], ["Y", -0.01, -2.23, 1.77], ["Y", 1.95, 1.17, 1.76], ["Y", 1.95, -1.09, -1.81], ["Y", -1.97, 1.17, 1.75], ["Y", -1.96, -1.09, -1.82], ["Y", -0.01, 2.3, -1.81], ["F", -0.01, -4.34, 0.64], ["O", 1.91, -3.25, 2.27]], "-1, not settled": [["F", 0.13, 1.93, 0.51], ["O", 0.13, -0.14, 2.1], ["F", -1.75, 0.91, -0.75], ["F", -1.69, -1.23, 0.52], ["O", 0.11, -0.15, -2.29], ["F", 1.92, -1.18, 0.51], ["F", 1.99, 0.93, -0.79], ["F", 0.12, -2.34, -0.8], ["Y", -1.96, 1.05, 1.75], ["Y", 2.08, 0.96, 1.66], ["Y", 0.07, 2.1, -1.9], ["Y", 0.08, -2.38, 1.66], ["Y", -1.84, -1.3, -1.89], ["Y", 2.07, -1.25, -1.86], ["O", -1.66, 3.22, 2.11], ["F", -3.67, 2.05, 0.48]]}}}, "notes": {"on all the methods": ["Charges from +1 to −1 were calculated, in a supercell of 66 atoms whose images lie 10.0 Å apart. There, at one mean-value k-point, away from Γ, VASP relaxed 83 defect structures with PBEsol, and then, with r²SCAN, the best at each charge that the defect held. A relaxation stops, often at its first step in the second functional, once it is predicted to gain under 4 meV more in the first or 8 meV in the second (16 after its first step), and that gain is counted. One that runs out of steps may have up to 50 meV left. The size correction (after Kumagai and Oba) uses a static permittivity of 11.8 to 12.6 by axis. Of the structures in PBEsol, 72 began from random places, at charges of +1, 0 and −1. An earlier best structure at each such charge was also relaxed further in PBEsol, towards a tolerance of 0.2 meV. Where PBEsol left other forms near the best there, the lowest few were relaxed in r²SCAN too. That stage found no clearly lower state that is counted. Since the first supercell's size can decide between close structures, three more of them, at a charge of −1, were relaxed in r²SCAN in a larger one too. So was one that came of relaxing a winner's structure at a nearby charge in the first supercell, at a charge of +1. For the charge −1 such a structure lies 0.40 eV (6% of HSE06's gap) below the earlier choice there, and 0.18 eV above it in the first supercell. It takes that one's place in both cells. A structure that was replaced didn't go on to the hybrids, in which it could be the lower.", "At a charge of −1 the defect has more electrons than its kind usually holds. The extra electrons may be trapped on the host's atoms beside it, and no run shows whether they would be lower if trapped far away.", "Only its likeliest places and some random ones were calculated, so a lower one may have been missed.", "A guest that takes a host atom's site, and leaves that atom between the others, can count as this defect too, but the search often misses such forms. The values aren't compared with those of the two as separate defects, which may cost less.", "Only the nearest neighbours are listed, so longer bonds may be left out.", "Every value leaves out spin–orbit coupling, which in r²SCAN hardly changes the host's gap.", "The host was relaxed with its symmetry kept. On a coarser k-mesh that both codes took, VASP's gap with the supercell's PAW files differs from our DFT code's in HSE06 by −0.002 eV (+0.0%), and in DD-RSH-CAM by +0.013 eV (+0.2%).", "DD-RSH-CAM's share of exact exchange comes from the electronic permittivity in r²SCAN, and wasn't made self-consistent. Fitted to the screening in the random-phase approximation on r²SCAN's bands, its inverse range is 1.47 Å⁻¹.", "The search can still miss a lower structure. In 91 settled defects of a random sample, twelve further random starting structures at each charge that they held lowered the least energy at some Fermi level by over 0.1 eV in 11, in r²SCAN's first supercell. The median of those falls was 0.4 eV (17% of the gap), and the largest 1.9 eV. Counting unstable charges too, 27 of 424 states fell by over 0.1 eV. This record's search had one more round than was tested there, and how often that still misses a structure wasn't measured.", "To scale any error here, 0.1 eV is 1.5% of this crystal's gap in HSE06. The tests and other runs of ours that the methods' notes cite mostly used earlier builds of the programs."], "on r²SCAN": ["Aligned by the mean electrostatic potential, HSE06's valence-band top lies 0.74 eV below r²SCAN's, and its conduction-band bottom 0.39 eV above r²SCAN's, whose gap is 5.50 eV with the supercell's settings. Unless it is said below, a deep level stays put while those edges move, so its depth changes by that edge's shift.", "With r²SCAN, VASP also relaxed the states that are stable or nearly so in a larger supercell, of 132 atoms whose images lie 12.8 Å apart, and corrected them likewise. That changed their energies by −0.01 eV at +1 and +0.07 eV at −1. The results include those changes, while the structures are the first cell's. Any other charge takes the change of the nearest one that was repeated, or of that one's earlier structure where the larger cell chose another. Counting from the valence-band top, and with the structures that the larger cell chose, the first cell alone gave (+1/−1) unsettled at 5.91 eV.", "At a charge of +1, it has 2 O at 2.17 to 2.24 Å and 6 F at 2.19 to 2.27 Å. At a charge of −1, it has 5 F at 2.00 to 2.33 Å and 2 O at 2.11 to 2.30 Å.", "From its element at 0 K, whatever else that would form, it costs 0.17 eV less.", "These further numbers aren't settled. A state at a charge of 0 isn't counted, since a carrier might trap itself more deeply. If it is counted, then by r²SCAN's own states, at +1, 0 and −1, the metastable (+1/0) lies 0.51 eV below the conduction-band bottom. At a charge of 0 the search for a trapped electron found one that is bound by 1.10 eV, but only 14% of it lies on its leading atom. The distortion that traps the electron costs 1.16 eV, so that its light would peak at 4.38 eV.", "A charge more negative than 0 would be unusual for this defect, and isn't counted. Whether a charge more negative than +1 is stable isn't known, since that turns on an energy that this method can't give.", "These numbers aren't settled, and are only for information. With the Fermi level at the valence-band top, the formation energy came out at 8.25 eV at a charge of −1. Counted from the valence-band top, the runs put the level (+1/−1) at 5.95 eV.", "F₂ and O₂ are taken as no richer than at 1000 K and 1 bar, and all else is at 0 K. With the Fermi level less than 3.65 eV above the valence-band top its energy is below zero, so it would form until it had pushed the Fermi level back.", "HSE06 often makes so wide a gap too narrow, by a few tenths of an eV or, in the widest, by over 2 eV, so levels may lie further from one edge or both than is given, and one just inside the true gap may be missed. The edges' error also passes into the formation energies of charged states, and of those with a shallow or localised carrier.", "The chemical potentials rest on energies at 0 K in r²SCAN, by our DFT code, of the elements, the host and any competing phases, each relaxed within its symmetry and searched for lower magnetic states in small cells. Those phases were picked from lists of known and predicted crystals by earlier calculations and learned potentials' estimates, so one may have been missed. Unmeasured cells that seem to be only the host with a little of the guest weren't counted.", "Between the charges +1 and −1 this Li's Bader charge changes by only 0.01 e, so the carriers that make that difference probably lie mostly on the host's atoms."], "on HSE06": ["Our DFT code then relaxed the perfect cell and three of the defect's structures in HSE06, on the same lattice. The perfect cell's atoms moved by up to 0.01 Å, which gained 0.02 eV, and the defect's structures were given the same moves beforehand. The valence-band top and the gap of 6.64 eV are HSE06's by our DFT code for the crystal's own cell, whose atoms were relaxed likewise, but on a k-mesh and with its symmetry kept. That hardly changed the gap.", "The study in r²SCAN has these doubts. A charge more negative than 0 would be unusual for this defect, and isn't counted. Whether a charge more negative than +1 is stable isn't known, since that turns on an energy that this method can't give. The hybrid started only from its structures, so a level beside a charge of −1 isn't settled here either.", "At each structure's end our DFT code searched for a lower electronic state, with the net spin free. The atoms were held in that search, so it can miss a state that is lower only once they have moved. For the states that count it found none more than 0.03 eV lower.", "With r²SCAN, VASP also relaxed the states that are stable or nearly so in a larger supercell, of 132 atoms whose images lie 12.8 Å apart, and corrected them likewise. That changed their energies by −0.01 eV at +1 and +0.07 eV at −1. HSE06 wasn't run in that cell, and its energies at those charges are given the same changes. Any other charge takes the change of the nearest one that was repeated, or of that one's earlier structure where the larger cell chose another.", "As the Fermi level rises through the gap, the defect's charge seems to go from +1 to −1. (+1/−1) isn't settled: at a charge of 0, the search for a trapped electron found, as its lowest, one that has at most a quarter of its orbital on any one atom, and whose depth this method can't give. Whatever that state's energy, the charges +1 and −1 cross 6.00 eV above the valence-band top and 0.64 eV below the conduction-band bottom, so the donor level is at least that deep. The charge of −1 may not be stable at all, since the state at a charge of 0 may lie lower.", "Counting from the valence-band top, the study from r²SCAN's energies, in the same gap, has (+1/−1) unsettled at 5.95 eV. Not all of that study's levels are settled.", "At a charge of +1, it has 2 O at 2.18 to 2.24 Å and 6 F at 2.19 to 2.27 Å. At a charge of −1, it has 5 F at 2.00 to 2.34 Å and 2 O at 2.11 to 2.31 Å.", "The defect's own relaxation in HSE06 gained 0.00 eV at +1 and 0.01 eV at −1.", "These further numbers aren't settled. A state at a charge of 0 isn't counted, since a carrier is held only weakly or loosely, and a distortion that wasn't calculated might trap it. If it is counted, then by HSE06's own states, at +1, 0 and −1, the metastable (+1/0) lies 0.44 eV below the conduction-band bottom, and the uncounted state at a charge of 0 misses being stable by 0.20 eV.", "HSE06 often makes so wide a gap too narrow, by a few tenths of an eV or, in the widest, by over 2 eV, so levels may lie further from one edge or both than is given, and one just inside the true gap may be missed."], "on DD-RSH-CAM": ["Our DFT code then relaxed the perfect cell and three of the defect's structures in DD-RSH-CAM, on the same lattice. The perfect cell's atoms moved by up to 0.01 Å, which gained 0.02 eV, and the defect's structures were given the same moves beforehand. The valence-band top and the gap of 8.52 eV are DD-RSH-CAM's by our DFT code for the crystal's own cell, whose atoms were relaxed likewise, but on a k-mesh and with its symmetry kept. That hardly changed the gap. DD-RSH-CAM's share of exact exchange falls from 100% at short range to 31% at long range, which is the inverse of the crystal's electronic permittivity, and is half way between at 0.3 Å.", "The study in r²SCAN has these doubts. A charge more negative than 0 would be unusual for this defect, and isn't counted. Whether a charge more negative than +1 is stable isn't known, since that turns on an energy that this method can't give. The hybrid started only from its structures, so a level beside a charge of −1 isn't settled here either.", "At each structure's end our DFT code searched for a lower electronic state, with the net spin free. The atoms were held in that search, so it can miss a state that is lower only once they have moved. For the states that count it found none more than 0.03 eV lower.", "With r²SCAN, VASP also relaxed the states that are stable or nearly so in a larger supercell, of 132 atoms whose images lie 12.8 Å apart, and corrected them likewise. That changed their energies by −0.01 eV at +1 and +0.07 eV at −1. DD-RSH-CAM wasn't run in that cell, and its energies at those charges are given the same changes. Any other charge takes the change of the nearest one that was repeated, or of that one's earlier structure where the larger cell chose another.", "As the Fermi level rises through the gap, the defect's charge seems to go from +1 to −1. (+1/−1) isn't settled: at a charge of 0, the search for a trapped electron found, as its lowest, one that has at most a quarter of its orbital on any one atom, and whose depth this method can't give. Whatever that state's energy, the charges +1 and −1 cross 7.30 eV above the valence-band top and 1.22 eV below the conduction-band bottom, so the donor level is at least that deep. The charge of −1 may not be stable at all, since the state at a charge of 0 may lie lower.", "Counting from the valence-band top, the study from r²SCAN's energies, in HSE06's gap of 6.6 eV, has (+1/−1) unsettled at 5.95 eV. Not all of that study's levels are settled.", "At a charge of +1, it has 2 O at 2.17 to 2.23 Å and 6 F at 2.19 to 2.26 Å. At a charge of −1, it has 5 F at 1.99 to 2.34 Å and 2 O at 2.10 to 2.31 Å.", "The defect's own relaxation in DD-RSH-CAM gained 0.01 eV at +1 and 0.03 eV at −1.", "These further numbers aren't settled. A state at a charge of 0 isn't counted, since a carrier is held only weakly or loosely, and a distortion that wasn't calculated might trap it. If it is counted, then by DD-RSH-CAM's own states, at +1, 0 and −1, the metastable (+1/0) lies 1.03 eV below the conduction-band bottom, and the uncounted state at a charge of 0 misses being stable by 0.20 eV.", "In our tests on oxides of Zn, Cd or main-group metals, DD-RSH-CAM's gap was usually wider than the measured one, in nine of them by 0.7 eV on average. So this gap may be too wide, and levels may lie nearer one edge or both than is given."]}, "run_times": ["HSE06 single point, with a search for lower states, in our DFT code (66 atoms): 251 s on 8 vCPUs (AMD EPYC).", "HSE06 relaxation, with a search for lower states, in our DFT code, 4 runs (66 to 67 atoms): 174 to 934 s each on 8 vCPUs (AMD EPYC, Intel Xeon).", "HSE06 band edges of the host in our DFT code (6 atoms): 12 s on 16 vCPUs (AMD EPYC).", "HSE06 relaxation of the host's own cell in our DFT code (6 atoms): 43 s on 8 vCPUs (AMD EPYC).", "HSE06 band edges of the host in our DFT code (6 atoms): 22 s on 8 vCPUs (AMD EPYC).", "DD-RSH-CAM single point, with a search for lower states, in our DFT code (66 atoms): 415 s on 8 vCPUs (AMD EPYC).", "DD-RSH-CAM relaxation, with a search for lower states, in our DFT code, 4 runs (66 to 67 atoms): 368 to 1,427 s each on 8 vCPUs (AMD EPYC, Intel Xeon).", "DD-RSH-CAM band edges of the host in our DFT code (6 atoms): 27 s on 16 vCPUs (AMD EPYC).", "DD-RSH-CAM relaxation of the host's own cell in our DFT code (6 atoms): 59 s on 8 vCPUs (AMD EPYC).", "DD-RSH-CAM band edges of the host in our DFT code (6 atoms): 104 s on 8 vCPUs (Intel Xeon).", "HSE06 single point of a reference in our DFT code (1 atoms): 10 s on 8 vCPUs (AMD EPYC).", "r²SCAN single point, with a search for lower states, in our DFT code, 3 runs (66 to 67 atoms): 31 to 82 s each on 8 vCPUs (AMD EPYC).", "r²SCAN single point of a reference in our DFT code (1 atoms): 5 s on 8 vCPUs (Intel Xeon)."]}